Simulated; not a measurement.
{"formula": "Li4GeS4", "space_group": "Pnma", "property": "Bader charges", "method": {"name": "r²SCAN, with Bader's analysis of the density", "program": "our DFT code", "known_error": "In our tests on over 100 crystals, our DFT code's and VASP's mean charges of an element differed by 0.01 e in the median, and by about 0.3 e at most, in perchlorates, where our DFT code's match a calculation with all the electrons."}, "notes": ["Sites are numbered by element in the order of the structure's list, and are given only where an element's atoms differ by 0.05 e or more.", "A Bader charge is not an oxidation state: in a salt it's usually smaller, and in an alloy it also counts how the atoms share the space.", "Our own script averages the atoms' charges, and gives any maximum of the density on a bond between two like atoms of a non-metal or metalloid to those atoms.", "The remaining notes are on the crystal's structure and ground state.", "The gap in r²SCAN is typically 20 to 30% too narrow, by our tests."], "structure": {"cell": {"a": 14.056, "b": 7.744, "c": 6.172}, "sites": [["Li", "4a", 0, 0, 0], ["Li", "4c", 0.0874, 0.25, 0.3724], ["Li", "8d", 0.1778, 0.5012, 0.8135], ["Ge", "4c", 0.4112, 0.25, 0.851], ["S", "4c", 0.0621, 0.25, 0.7684], ["S", "4c", 0.414, 0.25, 0.2091], ["S", "8d", 0.1563, 0.5141, 0.2186]], "relaxed_in": "r²SCAN", "starting_structure": "a measured one from the Crystallography Open Database"}, "values": {"mean_charges_e": {"Li": 0.89, "Ge": 1.45, "S": -1.25}, "charges_of_unlike_sites_e": {"S1": -1.3, "S2": -1.23, "S3": -1.24}, "mean_basin_volumes_Å3": {"Li": 3.7, "Ge": 12.8, "S": 35.1}}, "ground_state": {"method": "r²SCAN", "program": "our DFT code", "energy_above_hull_meV_per_atom": 0, "magnetic_order": "none"}, "run_times": {"this_property": ["Our DFT code, r²SCAN single point with Bader charges (36 atoms, 60 k-points): 13 s on 16 vCPUs (AMD EPYC)."]}}